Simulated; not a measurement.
{"title": "A matched pair for the selective deposition of Ga₂O₃: GaCl₃, with no inhibitor, on Mo(110) and on HfO₂", "precursor": "GaCl₃ [gallium trichloride]", "series": ["Selective deposition: each precursor, with no inhibitor, on two surfaces. The first is bare Mo(110), and the second is amorphous HfO₂ with 6.7 OH per nm²"], "method": "Plane-wave PAW DFT, on periodic slabs. Learned potentials quenched any glass and proposed the poses and paths, and r²SCAN+rVV10 refined the lowest, so it gives the structures, bond lengths and charges. The other functionals' energies are single points on those structures, with hybrids only where the slab has a gap. A lower pose or path may exist, and only a few sorts of first reaction were searched.", "known_errors": "Such calculations failed our test of whether they predict a measured selectivity. A kinetic rule, which we fixed beforehand, turned their energies into a call of growth on one surface, on the other, or with no selectivity. It was right for 22 of 50 published cases (44%), where always saying “no selectivity” is right for 25. Of the 25 selective cases it got 6 and had 3 backwards, and it called 9 of the other 25 selective. Where all the functionals agreed it was right for 19 of 38. On 24 further cases it got 11, as does that same guess. This tests the slabs, the energies and that rule together, and says nothing of any one energy's accuracy. The simpler comparisons of rates that are given here weren't tested themselves, and neither they nor the methods' agreement should be read as a forecast of whether or where a film grows. Each surface is one small, ideal patch, which is taken to stay as it is. A rate is that of the most reactive site that was found, however scarce, so a face with few such sites can seem as reactive as one with many. Steps, grain boundaries, dirt, later reactions, the precursor's decomposition in the gas and the growth of nuclei are left out, so a ratio of first steps' rates isn't a film's selectivity. This method's transition states missed our check against measurements: r²SCAN+rVV10 put 18 of 19, mostly of small molecules on silicon and metals, lower against the gas than experiments do, and was off by 0.38 eV on average (76% of their mean size, or 3.7 decades in a rate at 250 °C), and rev-vdW-DF2 by 0.30 eV (59%). A second check judged r²SCAN+rVV10's mean errors by pass marks that we fixed beforehand. Its measurements are mostly of small molecules, and its desorptions mostly of weakly bound ones, near 200 K. The 55 free-energy barriers to desorption from metals were 22% off, mostly too high, which passes, but is no better than guessing one value for all (rev-vdW-DF2 was 30% off, mostly too low, and misses). Without Au and Ag r²SCAN+rVV10's error is 32%, which would miss. The 31 on bare oxides and graphite were 18% off, which passes (rev-vdW-DF2 was 29% off, and misses). The 20 prefactors of desorption were 1.5 decades off, mostly too high, which only just passes, but is no better than guessing one value for all. The 16 free-energy barriers to a first reaction on metals were 26% off, mostly too low, which misses (rev-vdW-DF2 was 26% off, mostly too low, and misses). The 14 free-energy barriers to a layer's decomposition on metals were 51% off, mostly too high, which misses, and is no better than guessing one value for all (rev-vdW-DF2 was 50% off, and misses). The worst was four times too high, in a perfect layer that left its fragments no free site, and 3 more layers gave no value. The 10 chances that a precursor reacts at a collision were 4.2 decades off, too high in 8, which misses, and is no better than guessing one value for all (rev-vdW-DF2 was 4.0 decades off, too high in 8, and misses). About half of those references are our estimates from the dose that saturates a face, whereas the calculation is for its best site. The 12 chances that H₂ or CH₄ reacts at a collision with a metal were 1.6 decades off, too high in 12, which passes (rev-vdW-DF2 was 1.0 decades off, too high in 10, and passes). The 43 full layers' densities were 27% off, which misses. On metals the outcome was right for 42 of 43 molecules that react on heating, and 18 of 27 that leave whole, which misses. Another 5 of its slowest cases hadn't ended. No rate was checked for a precursor of Mo, Ru or Hf, on a native oxide, or for any precursor on a layer.", "definitions": "Energies are electronic ones, in eV, with no zero-point term. A binding energy, a top and a reaction energy count from the surface and the molecule apart, and are negative where they lie lower. A reaction's top is its highest saddle, or what stands in for one, and its products may lie higher still. Its barrier is that top above the whole molecule's bound state, as it's given. No barrier was searched between that state and the gas or a path's start, so the desorption barrier is taken as the binding's size. A reaction's values are those of the site where its path was followed, and its product may lie lower at another. A table of the fastest reaction's rates takes each method's own fastest at each temperature. A star marks what is bound to the surface, and ·H a molecule or ligand that has taken up a hydrogen.", "rates": {"about": "Rates are by transition-state theory, from each named method's energies on r²SCAN+rVV10's structures, with a value for each temperature. The spread is the range of the methods' logarithms. rev-vdW-DF2 and optB88-vdW are close kin, so their agreement shows little. Gases are ideal, with their translation, rigid rotation, symmetry number and spin. Calculated vibrations are r²SCAN+rVV10's harmonic ones, of the whole molecule and of the surface's light atoms that it engages. A small imaginary one counts as real, and any under 50 cm⁻¹ is raised to that. Every site is taken to cover 0.2 nm², to match the calculated one, to ignore its neighbours and to trap each molecule that strikes it while it's empty. Desorption follows from that by detailed balance. “At once” marks a constant over kT/h, about 10¹³ s⁻¹, where this theory fails and no spread is given. A reaction's rate is how fast an unreacted site is converted for good, if that were its only reaction. A product can fall back until its by-product leaves, or until a further step uses it up, which is assumed to take a second. Only the time that a site spends unreacted is counted, so a rate can exceed that step's. The rate includes the wait for a molecule, so it can't exceed the collisions, and methods that all reach that limit may still differ on the barrier. Tunnelling, other conformers and a weakly bound molecule's free gliding are left out, so the spread isn't the whole error. These are single steps on an ideal face, and not rates of growth.", "celsius": [150, 250, 350], "pressures_Pa": {"precursor": 10}}, "surfaces": {"Mo(110)": {"is": "bare Mo(110)", "work_function_eV": {"r²SCAN+rVV10": 4.74}}, "HfO₂": {"is": "amorphous HfO₂ with 6.7 OH per nm²", "note": "This is one patch of 1.2 nm² of one glass, whose sites differ from each other and from other patches'.", "slab's_band_edges_from_the_vacuum_eV": {"r²SCAN+rVV10": {"highest_filled": -5.69, "lowest_empty": -1.4}, "HSE06-D3(BJ)": {"highest_filled": -6.39, "lowest_empty": -1.07}}}}, "precursor_on_the_clean_surfaces": {"Mo(110)": {"cell": "1.12 nm², 64 atoms before the gas, 3×3 k-points and 510 eV", "doubts": ["Some of these results are doubtful; see the notes after them."], "whole_molecule": "No adsorbed state in which it stays whole is given.", "fastest_reaction_by_r²SCAN+rVV10_at_250_C": {"equation": "GaCl₃ → Ga* + Cl* + Cl* + Cl*, in which further bonds part too", "doubts": ["Some of these results are doubtful; see the notes after them."], "sort": "scission of its Ga–Cl bond", "bader_charge_of_the_gas's_atoms_at_its_end_e": -1.85, "reaction_energy_eV": {"r²SCAN+rVV10": -5.3, "rev-vdW-DF2": -5.1, "optB88-vdW": -5.03, "spread": "0.27 eV (5%)"}, "vibrations": "calculated", "notes_on_the_results": {"doubts": ["No barrier was found on the path to its product, so its rate is an upper limit.", "In its product's settled form a further bond (Ga–Cl) is 38% longer than in the gas, and so has all but parted.", "Bonds other than its own changed too, and the energies include that.", "Its reaction energy is that of a lower form of the product, to which no way was calculated."]}}, "log10_rate_of_the_fastest_reaction_per_site_per_second": {"r²SCAN+rVV10": [4.3, 4.2, 4.2], "rev-vdW-DF2": [4.3, 4.2, 4.2], "optB88-vdW": [4.3, 4.2, 4.2], "spread": [0.0, 0.0, 0.0]}, "notes_on_the_results": {"doubts": ["No bound state of the whole molecule was found, as the poses that DFT relaxed reacted.", "The search for poses also met a reacted state (GaCl₃ → Ga* + Cl* + Cl* + Cl*) at about -5.8 eV in r²SCAN+rVV10, below the bound molecule and every product on the surface that is given. No path to it is given, so the molecule may be held more firmly than these values and rates suggest."]}}}, "run_times": {"about": "Measured hours of all the calculations that this pair draws on, most of which other records share. A card is a GPU.", "programs": ["dft", "dft", "PET-MAD-S 1.6.0", "simple-dftd3 1.7"], "r²SCAN+rVV10": {"core_hours": 225.78}, "rev-vdW-DF2": {"core_hours": 10.35}, "optB88-vdW": {"core_hours": 10.18}, "HSE06-D3(BJ)": {"core_hours": 29.18, "card_hours": 0.01}, "ωB97M-V": {"core_hours": 150.1, "card_hours": 0.01}, "searches, and other runs": {"core_hours": 62.85, "card_hours": 0.05}}}